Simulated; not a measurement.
{"formula": "Nb2F5", "space_group": "Im-3m", "property": "phonon spectrum", "method": {"name": "harmonic phonons by finite displacements in r²SCAN", "program": "The DFT code for the forces and phonopy 4.13 for the interpolation, with our own scripts for the force constants and sums", "known_error": "In our tests of r²SCAN on magnetic insulators, mostly with a U, the highest optical frequency at Γ, without any longitudinal shift, was typically 1% from the measured one and at worst 35% (17 crystals), and the entropy, which lacks the spins' part, up to 22% too low (4)."}, "notes": ["The force constants are from frozen waves at 3 distinct wavevectors, on a superlattice that is at least 14 Å across.", "The LO–TO splitting is from Born charges and ε∞ found by perturbation theory with PBEsol, on the crystal as relaxed in PBEsol, so the longitudinal modes and the highest frequency are less sure than the rest.", "The sums over the modes are given whether or not the crystal survives to each temperature, and leave out anharmonicity, thermal expansion and the spins' part.", "An instability between the calculated wavevectors could be missed, as could a weak one to a uniform strain.", "The Debye temperature is that of a Debye spectrum with the same mean frequency, and can lie far from the usual one, which rests on the sound waves.", "The dispersion's lines are in the reciprocal axes of the conventional cell, and run from Γ up to the wave that doubles the primitive cell. A point with * is interpolated, which is least sure for the lowest branches, and can make a real mode imaginary. At ζ = 0 the longitudinal modes have their shift for that direction.", "The remaining notes are on the crystal's structure and ground state.", "r²SCAN can choose the wrong magnetic order, or give one to a crystal that really has none."], "caution": "The crystal's structure or ground state is in some doubt; see the notes after the results.", "values": {"has_imaginary_modes": false, "highest_frequency_cm-1": 615, "optical_frequencies_at_gamma_cm-1": [89, 89, 89, 150, 155, 155, 155, 166, 166, 166, 177, 177, 177, 186, 186, 193, 193, 193, 206, 206, 206, 215, 215, 215, 222, 222, 222, 269, 269, 294, 294, 294, 345, 347, 359, 359, 359, 360, 360, 360, 366, 366, 366, 381, 381, 421, 421, 421, 505, 505, 507, 507, 507, 531, 531, 531, 541, 541, 541, 589], "frequencies_at_zone_boundary_cm-1": {"N": [50, 61, 64, 80, 85, 98, 157, 159, 159, 162, 164, 164, 166, 168, 169, 177, 179, 189, 191, 195, 197, 198, 198, 207, 209, 210, 213, 215, 224, 230, 230, 237, 293, 325, 335, 336, 353, 356, 359, 361, 362, 363, 364, 364, 368, 370, 371, 372, 412, 421, 466, 500, 511, 512, 515, 517, 522, 523, 528, 561, 564, 565, 606], "H": [60, 60, 60, 72, 72, 72, 147, 147, 147, 150, 150, 172, 172, 172, 175, 175, 175, 192, 192, 192, 203, 203, 203, 215, 215, 215, 221, 221, 221, 221, 271, 271, 294, 294, 294, 351, 357, 357, 357, 362, 362, 362, 364, 364, 364, 371, 371, 371, 421, 421, 421, 507, 507, 507, 534, 534, 536, 536, 536, 544, 544, 544, 584]}, "dispersion_cm-1": {"(ζ, 0, 0)": {"ζ = 0": [0, 0, 0, 90, 90, 90, 151, 155, 155, 155, 166, 166, 166, 177, 177, 177, 186, 186, 193, 193, 199, 206, 206, 206, 215, 215, 215, 222, 222, 222, 269, 269, 294, 294, 294, 345, 347, 359, 359, 360, 360, 360, 360, 366, 366, 366, 381, 381, 421, 421, 457, 505, 505, 507, 507, 531, 531, 531, 541, 541, 541, 582, 589], "ζ = 1/2*": [42, 42, 75, 75, 80, 89, 151, 155, 155, 159, 159, 164, 164, 172, 177, 177, 177, 191, 191, 197, 201, 204, 204, 208, 208, 212, 215, 216, 221, 228, 228, 271, 293, 293, 336, 338, 351, 358, 358, 361, 362, 362, 363, 364, 367, 367, 373, 377, 420, 420, 451, 505, 512, 512, 513, 520, 520, 534, 538, 553, 553, 562, 596], "ζ = 1": [60, 60, 60, 72, 72, 72, 147, 147, 147, 150, 150, 172, 172, 172, 175, 175, 175, 192, 192, 192, 203, 203, 203, 215, 215, 215, 221, 221, 221, 221, 271, 271, 294, 294, 294, 351, 357, 357, 357, 362, 362, 362, 364, 364, 364, 371, 371, 371, 421, 421, 421, 507, 507, 507, 534, 534, 536, 536, 536, 544, 544, 544, 584]}, "(ζ, ζ, 0)": {"ζ = 0": [0, 0, 0, 90, 90, 90, 151, 155, 155, 155, 166, 166, 166, 177, 177, 177, 186, 186, 193, 193, 199, 206, 206, 206, 215, 215, 215, 222, 222, 222, 269, 269, 294, 294, 294, 345, 347, 359, 359, 360, 360, 360, 360, 366, 366, 366, 381, 381, 421, 421, 457, 505, 505, 507, 507, 531, 531, 531, 541, 541, 541, 582, 589], "ζ = 1/4*": [29, 48, 64, 80, 81, 84, 154, 157, 157, 158, 160, 170, 170, 170, 173, 175, 182, 184, 194, 194, 195, 206, 208, 208, 211, 212, 214, 223, 227, 228, 229, 251, 293, 311, 322, 341, 349, 358, 358, 360, 362, 362, 362, 365, 365, 366, 377, 378, 416, 421, 461, 501, 506, 512, 512, 521, 521, 530, 535, 554, 554, 572, 601], "ζ = 1/2": [50, 61, 64, 80, 85, 98, 157, 159, 159, 162, 164, 164, 166, 168, 169, 177, 179, 189, 191, 195, 197, 198, 198, 207, 209, 210, 213, 215, 224, 230, 230, 237, 293, 325, 335, 336, 353, 356, 359, 361, 362, 363, 364, 364, 368, 370, 371, 372, 412, 421, 466, 500, 511, 512, 515, 517, 522, 523, 528, 561, 564, 565, 606]}, "(ζ, ζ, ζ)": {"ζ = 0": [0, 0, 0, 90, 90, 90, 151, 155, 155, 155, 166, 166, 166, 177, 177, 177, 186, 186, 193, 193, 199, 206, 206, 206, 215, 215, 215, 222, 222, 222, 269, 269, 294, 294, 294, 345, 347, 359, 359, 360, 360, 360, 360, 366, 366, 366, 381, 381, 421, 421, 457, 505, 505, 507, 507, 531, 531, 531, 541, 541, 541, 582, 589], "ζ = 1/2*": [63, 63, 63, 93, 93, 93, 163, 163, 163, 166, 166, 166, 168, 168, 171, 171, 171, 191, 196, 196, 196, 198, 198, 200, 200, 200, 214, 214, 214, 229, 229, 229, 299, 335, 335, 335, 355, 357, 357, 357, 366, 366, 366, 367, 367, 367, 369, 369, 413, 413, 481, 509, 509, 509, 514, 514, 519, 519, 519, 568, 568, 568, 615], "ζ = 1": [60, 60, 60, 72, 72, 72, 147, 147, 147, 150, 150, 172, 172, 172, 175, 175, 175, 192, 192, 192, 203, 203, 203, 215, 215, 215, 221, 221, 221, 221, 271, 271, 294, 294, 294, 351, 357, 357, 357, 362, 362, 362, 364, 364, 364, 371, 371, 371, 421, 421, 421, 507, 507, 507, 534, 534, 536, 536, 536, 544, 544, 544, 584]}}, "density_of_states": {"bin_width_cm-1": 40, "percent_of_modes": [0, 7, 2, 6, 18, 16, 1, 3, 9, 14, 3, 1, 8, 7, 3, 1]}, "mean_frequency_cm-1": 298, "mean_frequency_by_element_cm-1": {"Nb": 254, "F": 315}, "debye_temperature_of_the_mean_frequency_K": 571, "widest_gap_cm-1": 49, "branch_groups": [{"branches": 6, "range_cm-1": [0, 98], "kinetic_energy_percent": {"Nb": 60, "F": 40}}, {"branches": 26, "range_cm-1": [147, 271], "kinetic_energy_percent": {"F": 72, "Nb": 28}}, {"branches": 16, "range_cm-1": [293, 381], "kinetic_energy_percent": {"F": 69, "Nb": 31}}, {"branches": 3, "range_cm-1": [412, 481], "kinetic_energy_percent": {"F": 92}}, {"branches": 12, "range_cm-1": [500, 615], "kinetic_energy_percent": {"F": 84, "Nb": 16}}], "zero_point_energy_meV_per_atom": 55.4, "vibrational_free_energy_meV_per_atom": {"50 K": 55, "100 K": 53, "200 K": 43, "298 K": 24, "600 K": -72, "1000 K": -257}, "vibrational_entropy_J_per_K_mol_atoms": {"50 K": 1.5, "100 K": 5.5, "200 K": 14.6, "298 K": 22.2, "600 K": 37.9, "1000 K": 50.2}, "isochoric_heat_capacity_J_per_K_mol_atoms": {"50 K": 3.1, "100 K": 9.1, "200 K": 17.1, "298 K": 20.6, "600 K": 23.7, "1000 K": 24.5}, "isochoric_specific_heat_at_298_K_J_per_g_K": 0.513, "mean_on_site_force_constant_N_per_m": {"Nb": 458, "F": 137}, "rms_displacement_along_one_axis_at_298_K_Å": {"Nb": 0.075, "F": 0.109}, "rms_displacement_along_one_axis_at_0_K_Å": {"Nb": 0.033, "F": 0.062}}, "structure": {"cell": {"a": 8.202}, "sites": [["Nb", "12e", 0.2404, 0, 0], ["F", "6b", 0, 0.5, 0.5], ["F", "24h", 0, 0.2514, 0.2514]], "relaxed_in": "r²SCAN", "starting_structure": "a measured one from the Crystallography Open Database"}, "ground_state": {"method": "r²SCAN", "program": "dft", "energy_above_hull_meV_per_atom": 0, "magnetic_order": "ferromagnetic", "kind_of_order_is_decided_in_this_method": false}, "notes_on_the_results": {"notes": ["The optical frequencies at Γ are without the shift of the longitudinal modes, which takes none above the highest.", "The zone's boundary is listed only where a wave doubles the cell. The softest mode there has 71% of its kinetic energy on Nb and 29% on F, and moves the atoms mostly across the wavevector.", "The forces are those of its calculated ferromagnetic order at 0 K.", "The remaining notes are on the crystal's structure and ground state.", "In r²SCAN, a gap as narrow as this crystal's is often half the real one, or less."]}, "run_times": {"this_property": ["r²SCAN single point, 21 runs (spin-polarised): from 10 s (21 atoms, 6×6×6 k-mesh) to 3.6 min (42 atoms, 108 k-points) on 16 vCPUs (AMD EPYC), summing to 44 min.", "PBEsol single point, 2 runs (21 atoms, spin-polarised): 8 s (32 k-points) and 15 s (6×6×6 k-mesh) on 4 vCPUs (AMD EPYC).", "PBEsol relaxation (21 atoms, 4×4×4 k-mesh, spin-polarised, 7 steps): 17 s on 4 vCPUs (AMD EPYC).", "PBEsol single point with band energies (21 atoms, 6×6×6 k-mesh, bands at 29 k-points, spin-polarised): 5 s on 16 vCPUs (AMD EPYC).", "PBEsol single point with band energies (21 atoms, 6×6×6 k-mesh, bands at 4 k-points, spin-polarised): 16 s on 4 vCPUs (AMD EPYC).", "PBEsol DFPT permittivity and Born charges with their ground state (21 atoms, 5×5×5 k-mesh, further k-points of its own for the field's response, spin-polarised): 30 s on 16 vCPUs (AMD EPYC).", "phonopy, phonon spectrum and thermal properties from given force constants (21 atoms): 3 s on 4 vCPUs (AMD EPYC).", "phonopy, phonon density of states from given force constants (21 atoms): 2 s on 4 vCPUs (AMD EPYC).", "phonopy, phonon dispersion from given force constants (21 atoms): 2 s on 4 vCPUs (AMD EPYC).", "Together these used 12 vCPU-hours."]}}